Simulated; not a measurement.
{"formula": "Ag14AuAs", "space_group": "Amm2", "property": "plasma frequency and Fermi velocity", "method": {"name": "r²SCAN", "program": "The DFT code and BoltzTraP2 26.3.1", "known_error": "In our tests on 28 metals, its plasma frequencies missed the measured ones by 13% in the median and were mostly too high, most of all in the magnets Fe and FeSn, at 1.7 and 2.6 times the measured."}, "notes": ["BoltzTraP2 interpolated the bands from 6444 irreducible k-points. The sums over the Fermi surface are at 300 K, without spin–orbit coupling. The plasma frequency is Drude's, unscreened. All electrons are taken to have one mean free path λ, which isn't calculated. Correlations that make electrons heavier are left out."], "values": {"plasma_frequency_eV": 4.67, "rms_fermi_velocity_1e5_m_per_s": 6.9, "resistivity_times_mean_free_path_1e-16_ohm_m2": 17.2, "lowest_plasma_frequency_eV": 4.57, "highest_plasma_frequency_eV": 4.73, "resistivity_times_mean_free_path_along_best_axis_1e-16_ohm_m2": 16.8, "resistivity_times_mean_free_path_along_worst_axis_1e-16_ohm_m2": 17.7}, "structure": {"cell": {"a": 9.491, "b": 5.83, "c": 10.077}, "sites": [["Ag", "2a", 0, 0, 0], ["Ag", "2a", 0, 0, 0.5], ["Ag", "4c", 0.2481, 0, 0.1665], ["Ag", "4c", 0.2485, 0, 0.6672], ["Ag", "4d", 0, 0.2498, 0.2501], ["Ag", "4e", 0.5, 0.2499, 0.5816], ["Ag", "8f", 0.2482, 0.2493, 0.9175], ["Au", "2b", 0.5, 0, 0.8315], ["As", "2b", 0.5, 0, 0.3297]], "relaxed_in": "r²SCAN", "starting_structure": "a calculated one from the Alexandria database"}, "ground_state": {"method": "r²SCAN", "program": "dft", "energy_above_hull_meV_per_atom": 39, "magnetic_order": "none"}, "notes_on_the_results": {"notes": ["The plasma frequency is 4.73 eV along a, 4.72 along b and 4.57 along c, with a root mean square of 4.67. On their own k-mesh, these sums have 0.31 states per eV and atom at the Fermi level.", "The resistivity times λ is 16.8 × 10⁻¹⁶ Ω m² along a, 17.2 along b and 17.7 along c, with a harmonic mean of 17.2."]}, "run_times": {"this_property": ["r²SCAN single point with band energies, 27 runs (16 atoms, 180 k-points): from 26 s (bands at 60 k-points) to 5.4 min (bands at 474 k-points) on 16 vCPUs, summing to 57 min.", "BoltzTraP2, band interpolation and Boltzmann transport, 5 runs (16 atoms, 5 bands): from 4 s (60 irreducible k-points) to 43 s (2,371 irreducible k-points) on 4 vCPUs (AMD EPYC), summing to 75 s.", "BoltzTraP2, band interpolation and Boltzmann transport (16 atoms, 5 bands, 6,444 irreducible k-points): 2.0 min on 32 vCPUs (Intel Xeon).", "Together these used 16 vCPU-hours."]}}